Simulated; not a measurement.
{"film": "amorphous In–Ga–Zn oxide (In:Ga:Zn = 2:2:1)", "defect": "a proton", "series": "Protons in whole cells of amorphous In–Ga–Zn oxides, from film to film", "method": "Plane-wave PAW DFT in our DFT code, at the one k-point (¼, ¼, ¼) and at the film's own fixed lattice. r²SCAN found the structures, with the middle of a smooth cutoff at 330 eV in the searches and then at 540 eV. HSE06, DD-PBE0 and HISS are single points at those structures, at 510 eV. DD-PBE0 has 1/ε∞ = 0.278 of exact exchange, by the film's calculated ε∞, and HISS is a double range-separated hybrid. An even number of electrons was relaxed without spin, and then tested for a lower magnetic state in r²SCAN, but not in the hybrids. \"HSE06, relaxed\" has each structure converged again in HSE06. The search alone was at the k-point (½, ½, ½). A site is named by the metals about its O in the perfect film. The proton was relaxed from three starts on every O, and from more on the lower ones, with no anneal of the film. The hydride was relaxed in holes throughout the cell, and again about the lowest. A minimum or a hop wasn't kept if its atoms that move over 0.5 Å are 20 or more, and form a chain across the cell, and so join their own images. A glass can relax for good when it's disturbed. So at low or limiting minima the defect was undone and the film relaxed, and any gain of over 0.05 eV was added back there, and at each minimum that is nearer to that film than to the first. That test can miss a gain, so a low site may still owe some of its depth to one. It can also find a gain that a form hadn't taken, which puts that form too high. At −1, H was also searched throughout the cell as a hydroxyl beside two electrons that metals trap, mostly by drawing two metals together as the O between them made way. That search was at (¼, ¼, ¼), and passed over any form whose undoing left the glass itself lower. Each such form has its own correction for images. It had no hops, so how fast it arises is unknown. The table's energies are r²SCAN single points at 540 eV on the search's structures. An O's lowest minimum may also be one that the search for hops came upon, and the low sites were searched hardest. The cell's lowest were relaxed again at 540 eV. A linear fit of ours, of the hybrids' energies to interatomic distances, then picked any further minima of charge +1 that a hybrid might put under the lowest, and up to three of those were converged too. One was passed over if it lay in another relaxed film, or if its own or a neighbour's undoing showed a gain in r²SCAN, or by that fit one of over half its depth in a hybrid. No value is the fit's. A formation energy has the Fermi level at the same method's conduction edge, with the atoms at rest, counts O from ½O₂ and H from ½H₂, and has Kumagai and Oba's correction for a charge's images, as the mean over the cell's converged structures at that charge. The level is the Fermi level at which the lowest forms that were found at the two charges tie, wherever they lie in the cell. It's counted from that edge, so one in the gap is negative. Lengths, charges and harmonic wavenumbers are r²SCAN's. In, Ga and Zn count as bonded to O within 2.65, 2.35 and 2.5 Å, and to H within 2.45, 2.2 and 2.25. A bond to O is broken or made if it passes that by 0.15 Å on both sides.", "film's_making": "The film is modelled by 8 cubic, periodic and stoichiometric cells of 168 atoms, with no surface and no hydrogen of their own. A learned potential cooled each from a melt, at 10 K/ps from 1,900 to 700 K, at no pressure. r²SCAN relaxed the cells to zero pressure, though a cube keeps a shear stress of about 1 GPa, and aged them: it put a vacancy (neutral, and +2) or a proton at each O, or a hydride beside each metal atom, relaxed, undid that and relaxed again, and kept any form that was over 0.04 eV lower with no O–O or metal–metal bond. A wider search can still find lower ones. A sputtered or ALD film isn't made so, and its structure may differ.", "known_errors": "In six cells of different compositions, r²SCAN's search for the proton went on with more starts at every O and about 70% more hops, which lowered the lowest site in one, by 0.06 eV. An anneal by a learned potential, of 32 ps at up to 900 K, then led to a deeper site in two, by 0.12 and 0.18 eV (9 and 15% of the long-range barrier), or in all six, by up to 0.5, if changes that span the cell count. None of those cells was of lowered density. Some of a site's depth in a hybrid may be a gain of the film's that r²SCAN lacks. The remaining tests were of defects at single sites in such films. Forms in five compositions were relaxed again in cells eight times as large, in r²SCAN at the lower cutoff and with no new search. Some bare vacancies then gave their electrons to the band, and fell by 0.4 to 1.5 eV (30% of r²SCAN's gap or more), so the small cell can hold forms that a film wouldn't. They were all three neutral ones whose filled level lay within 0.3 eV of the conduction edge, three of 13 from there to 0.7, and seven of nine at +1 within 0.6, but none of 13 deeper forms. With electrons kept at the defect, 39 levels moved by 0.05 eV (root mean square; 4% of that gap), and 81 formation energies by 0.06, but 20 others, in which more than five atoms move over 0.5 Å, by 0.18 (15%). At the same structures, 16 r²SCAN levels differed in VASP by 0.04 eV, and 40 formation energies by 0.07 (root mean squares; 3 and 5% of the gap). From each method's conduction edge, 29 levels lay on average 0.57 eV higher in r²SCAN than in the RPA with G₀W₀'s edge, and 0.40 higher in HSE06 (19 and 14% of G₀W₀'s gap). DD-PBE0's and HISS's differed from the RPA's by 2 and 5% of it (root mean squares), though their gaps are 17% wider. Those tests were made before the hydroxyl was searched at −1. With about twice the starts its energy stayed within 0.05 eV at 17 of 24 sites, fell at six, by up to 0.3 eV (about 25% of r²SCAN's gap), and rose at one, by 0.4. A site then also starts from the whole cell's other minima, which lowered about one in eight, by a median of 0.3 eV and up to 1.2. Others may be missed by as much. In cells eight times as large, 20 forms with two electrons trapped beside one H were relaxed again too. Five of the nine whose filled level lay over r²SCAN's conduction edge or within 0.3 eV of it gave them to the band, but none of 11 deeper ones. With their electrons kept, their levels moved by 0.05 eV (root mean square; 3% of r²SCAN's gap). With the hydroxyl, 13 r²SCAN levels differed in VASP by 0.02 eV (2% of the gap), and 11 lay on average 0.57 eV over the RPA's, HSE06's 0.36 over, DD-PBE0's 0.04 under and HISS's 0.06 over (19, 12, 1 and 2% of G₀W₀'s gap). The correction for images puts its whole charge at the H, which by a model of two point charges lowers its level by about 0.02 eV.", "lab_check": "We found no measured thermodynamic level or formation energy of this defect in an amorphous film, so those and their trends with composition are unchecked. r²SCAN and HSE06 make H a shallow donor in crystalline ZnO, In₂O₃ and β-Ga₂O₃, as H or muonium is observed to be, while DD-PBE0 and HISS put its (+1/−1) level 0.3 eV under β-Ga₂O₃'s conduction edge. In dense amorphous InGaZnO₄ each method makes the lowest H⁺ stabler than the lowest H⁻ up to the conduction edge, in all eight cells, and in HSE06 no neutral atom was stable at any of 58 sites, as measured carriers and muons imply. A hydroxyl beside two trapped electrons, which was searched after that check, is stabler than the cell's lowest H⁺ at the edge in one of them in DD-PBE0 and HISS, and in none in r²SCAN or HSE06. With no bar set, H⁻'s filled level there (at the 50 or so sites where it stood out from the valence band) was on average 27% shallower in HSE06 than a measured state that grows with H but may be OH's, and 3 to 6% deeper in HISS and DD-PBE0. Five of hydrogen's harmonic wavenumbers in crystalline ZnO and In₂O₃ were 5.3% from measured ones in r²SCAN (root mean square, with the stretches' anharmonicity taken out), which just misses our bar of 5%. HSE06's gap of amorphous InGaZnO₄ is 21% under measured ones, and DD-PBE0's and HISS's are 8 to 9% over.", "cell": {"name": "cell 8", "atoms": "In28 Ga28 Zn14 O98", "side_Å": 12.98, "film's_density_g/cm³": 5.88, "defects_per_cm³": "5e+20"}, "table_in_r²SCAN": {"columns": "the O and its metals; and at its lowest minimum, H's distances to that O and to the next in Å, the furthest move of an atom of the film in Å, and the energy. Energies are in eV, over the table's lowest.", "rows": ["70 InGaZn2 1.036 1.50 0.5 0.59", "71 Ga3 0.998 1.70 1.0 0.93", "72 In2Ga2 1.033 1.51 0.5 0.85", "73 Zn3 0.972 2.36 0.5 0.31", "74 InGa2 1.038 1.48 1.2 0.27", "75 InGa2 1.003 1.65 0.8 0.82", "76 InGa2Zn 0.978 2.41 0.5 1.38", "77 InGa2 0.974 2.39 0.3 1.42", "78 In3Ga 0.985 1.78 1.1 0.70", "79 Ga2Zn 0.986 2.15 0.3 1.49", "80 In2Ga 1.077 1.41 0.3 0.24", "81 In3Ga 0.983 1.83 0.6 1.21", "82 In3 0.984 1.96 0.2 0.53", "83 Ga3 0.979 1.99 0.9 0.64", "84 In3Zn 0.986 1.79 1.5 0.39", "85 In2GaZn 1.006 1.64 0.8 0.28", "86 InGaZn2 0.978 2.23 0.9 1.30", "87 In3Zn 0.980 1.95 0.9 0.63", "88 In2GaZn 0.982 1.74 0.9 0.48", "89 InZn2 0.977 2.03 0.6 0.21", "90 In2GaZn 1.020 1.51 0.3 1.28", "91 In2Zn2 0.967 2.24 0.6 0.92", "92 InGa2 0.995 1.93 0.3 1.01", "93 In3Zn 0.968 2.40 0.3 0.42", "94 In3Ga 0.988 1.75 0.7 0.63", "95 InGa2 0.997 1.76 0.2 1.23", "96 Ga2Zn 0.974 2.02 0.5 0.38", "97 InGa2 0.976 2.04 0.9 0.72", "98 InGaZn2 1.014 1.61 0.8 1.37", "99 InGa2 1.008 1.60 0.8 0.49", "100 In3Ga 1.011 1.53 0.6 0.61", "101 In3 1.013 1.58 0.7 0.00", "102 InGa2 0.992 1.98 0.4 1.36", "103 InGa2 1.006 1.63 0.4 0.60", "104 In2Ga2 1.011 1.53 0.8 1.01", "106 In2Ga 0.975 2.07 0.2 0.75", "107 InGa2 0.984 1.98 0.6 0.85", "108 InGaZn 1.007 1.71 0.5 1.06", "109 In2Ga 1.004 1.65 1.0 0.88", "110 Ga2Zn 0.982 1.99 1.3 0.91", "112 Ga2Zn 1.027 1.60 0.3 1.10", "113 InGa2 0.988 1.72 1.1 0.68", "114 InGaZn 0.969 2.13 1.6 0.40", "115 In3Ga 1.020 1.60 0.5 1.55", "116 In2GaZn 1.003 1.71 0.7 1.19", "117 In2Ga 0.985 1.83 1.2 0.63", "118 In3Ga 1.013 1.71 0.8 1.27", "119 In2Zn2 0.995 1.77 0.7 0.71", "120 In2Ga 0.971 2.04 0.2 0.22", "121 GaZn2 1.008 1.66 0.3 0.72", "122 InGa2 0.975 2.13 0.2 0.95", "123 InGa2 0.974 2.25 0.3 0.94", "124 In2Ga 1.070 1.45 0.4 0.94", "125 In3Ga 1.007 1.68 0.7 0.79", "126 In3Zn 0.980 1.85 1.8 0.68", "127 InGa2 0.989 1.86 0.8 0.25", "128 In2Zn2 1.035 1.50 1.2 0.20", "129 In3Ga 0.973 2.50 0.6 1.45", "130 InGa2 0.979 2.34 0.4 1.30", "131 InGaZn 1.000 1.79 0.5 0.86", "132 GaZn2 0.973 2.29 0.4 1.03", "133 In3 0.977 1.92 0.8 0.48", "134 In2Ga 1.017 1.56 0.9 0.67", "135 InGa2 0.971 2.88 0.3 1.22", "136 InGa2 0.990 1.77 1.0 1.03", "137 In2GaZn 1.035 1.49 0.7 0.31", "138 InGaZn 0.987 1.67 1.6 0.61", "139 InGaZn 0.985 1.70 0.7 0.44", "140 In2GaZn 1.002 1.64 1.0 1.08", "141 In3Zn 0.981 1.97 0.3 1.33", "142 InGaZn 0.987 1.78 0.8 0.82", "143 In2Ga 0.999 1.66 0.4 0.73", "144 In2Ga 0.993 1.70 0.3 0.71", "145 In2Zn2 0.973 2.15 1.0 1.00", "146 In2Zn2 0.990 1.98 0.6 1.07", "147 In2Ga2 1.000 1.61 0.5 1.02", "148 In2GaZn 1.008 1.70 0.4 0.38", "149 InGaZn2 1.007 1.60 1.1 0.13", "150 In2Ga 0.983 1.79 0.2 0.81", "151 Ga2Zn 0.993 1.88 0.8 1.43", "152 In3 0.969 2.48 0.7 0.42", "153 In3 0.971 2.41 0.2 0.67", "154 InGa2 0.977 2.85 0.4 1.59", "155 InGa2Zn 1.046 1.47 0.6 1.63", "156 GaZn2 1.009 1.64 0.3 0.82", "157 In2Ga 0.976 2.06 0.6 0.47", "158 In2Ga 1.013 1.70 0.8 0.44", "159 InGaZn 1.016 1.67 0.5 0.94", "160 InGa2 0.976 2.04 0.5 1.03", "161 InGaZn 0.998 1.74 0.2 0.31", "162 InGaZn 0.969 2.58 0.7 0.40", "163 In4 0.973 2.35 0.7 0.80", "164 InGaZn 0.968 2.56 0.6 0.42", "166 In2Ga 0.980 1.94 0.3 0.68", "167 InGa2 0.985 2.17 0.6 1.19"], "mean_eV": 0.8, "standard_deviation_eV": 0.38, "mean_by_metals_eV": {"In3": "0.42 at 5 sites", "InGaZn": "0.63 at 10 sites", "In2Ga": "0.63 at 13 sites", "In3Zn": "0.69 at 5 sites", "In2GaZn": "0.71 at 7 sites", "In2Zn2": "0.78 at 5 sites", "InGaZn2": "0.85 at 4 sites", "GaZn2": "0.86 at 3 sites", "InGa2": "0.95 at 20 sites", "In2Ga2": "0.96 at 3 sites", "In3Ga": "1.03 at 8 sites", "Ga2Zn": "1.06 at 5 sites"}}, "O_on_which_no_minimum_was_kept": {"Ga3": 1, "In4": 1, "InGa2Zn": 1}, "cell's_gap_eV": {"r²SCAN": 1.27, "HSE06": 2.41, "DD-PBE0": 3.39, "HISS": 3.33, "HSE06, relaxed": 2.46}, "lowest_at_charge_+1": [{"site": "O 101 (In3)", "its_metals_in_the_perfect_film_(and_how_many_O_each_has)": "In at 2.02 Å (5 O), In at 2.11 Å (6 O), In at 2.15 Å (6 O)", "hydrogen_is": "a hydroxyl", "hydrogen": [{"nearest_O_Å": 1.013, "next_O_Å": 1.58, "between_those_O_Å": 2.59, "nearest_O's_metals": "In at 2.18 Å (6 O), In at 2.23 Å (6 O), In at 2.32 Å (6 O)", "Bader_charge_e": 0.63}], "H's_wavenumbers_cm⁻¹": [2808, 1231, 1116], "film's_change": {"furthest_move": "O by 0.74 Å", "move_over_0.5_Å": "2 O", "bonds_broken": "1 In–O and 1 Zn–O", "bonds_made": "1 In–O and 1 Zn–O"}, "atoms_within_3.5_Å_xyz": "H 0.00 0.00 0.00; O -0.99 0.12 0.18; O 1.52 -0.09 -0.44; In -1.24 2.21 -0.39; In -1.08 -0.87 2.17; In -1.83 -0.50 -1.89; O 0.75 -1.84 1.86; O -0.92 1.30 -2.36; Ga 2.26 1.59 -0.81; O 0.91 2.80 -0.52; In 2.59 -1.23 1.01; O 0.09 0.80 2.97; In 1.74 -0.94 -2.36; O -0.18 -1.74 -2.70", "formation_energy_eV": {"r²SCAN": -1.1, "HSE06": -0.9, "DD-PBE0": -0.49, "HISS": -0.51, "HSE06, relaxed": -0.86}}, {"site": "O 101 (In3)", "its_metals_in_the_perfect_film_(and_how_many_O_each_has)": "In at 2.02 Å (5 O), In at 2.11 Å (6 O), In at 2.15 Å (6 O)", "hydrogen_is": "a hydroxyl", "hydrogen": [{"nearest_O_Å": 1.013, "next_O_Å": 1.58, "between_those_O_Å": 2.59, "nearest_O's_metals": "In at 2.17 Å (6 O), In at 2.22 Å (6 O), In at 2.32 Å (6 O)", "Bader_charge_e": 0.63}], "H's_wavenumbers_cm⁻¹": [2795, 1233, 1123], "film's_change": {"furthest_move": "O by 0.71 Å", "move_over_0.5_Å": "1 O", "bonds_broken": "1 In–O", "bonds_made": "1 In–O"}, "atoms_within_3.5_Å_xyz": "H 0.00 0.00 0.00; O -0.99 0.12 0.18; O 1.52 -0.08 -0.42; In -1.22 2.20 -0.39; In -1.07 -0.83 2.19; In -1.83 -0.52 -1.89; O 0.76 -1.82 1.88; O -0.89 1.27 -2.36; Ga 2.28 1.59 -0.81; O 0.92 2.80 -0.52; In 2.58 -1.20 1.03; In 1.74 -0.96 -2.34; O 0.11 0.83 2.96; O -0.18 -1.74 -2.68; Ga 0.32 -3.38 0.84", "formation_energy_eV": {"r²SCAN": -1.09, "HSE06": -0.89, "DD-PBE0": -0.49, "HISS": -0.53, "HSE06, relaxed": -0.86}}], "lowest_H⁻_at_charge_−1,_from_173_starts": [{"hydrogen_is": "H on metal", "hydrogen": [{"nearest_O_Å": 2.56, "its_metals": "Zn at 1.68 Å (4 O), Ga at 1.69 Å (4 O)", "Bader_charge_e": -0.43}], "H's_wavenumbers_cm⁻¹": [1587, 1209, 598], "film's_change": {"furthest_move": "O by 0.98 Å", "move_over_0.5_Å": "1 O", "bonds_made": "2 In–O and 2 Zn–O"}, "atoms_within_3.5_Å_xyz": "H 0.00 0.00 0.00; Zn 1.61 0.48 0.01; Ga -0.37 -1.40 -0.87; O 1.34 -1.15 -1.85; O -1.94 -0.51 -1.60; O 1.37 1.50 1.69; O -0.42 -2.61 0.63; O -1.67 0.89 2.02; O -1.08 2.43 -1.41; Ga -0.26 2.10 2.24; O 2.98 -0.80 0.43; Ga -1.80 1.12 -2.61; O 2.69 1.74 -1.11; Zn 1.14 0.10 -3.27", "formation_energy_eV": {"r²SCAN": 0.81, "HSE06": 0.67, "DD-PBE0": 0.25, "HISS": 0.35, "HSE06, relaxed": 0.63}}, {"hydrogen_is": "H on metal", "hydrogen": [{"nearest_O_Å": 2.557, "its_metals": "Zn at 1.68 Å (3 O), Ga at 1.70 Å (4 O)", "Bader_charge_e": -0.44}], "H's_wavenumbers_cm⁻¹": [1563, 1198, 606], "film's_change": {"furthest_move": "O by 0.98 Å", "move_over_0.5_Å": "2 O", "bonds_broken": "1 In–O", "bonds_made": "3 In–O and 1 Zn–O"}, "atoms_within_3.5_Å_xyz": "H 0.00 0.00 0.00; Zn 1.60 0.50 0.00; Ga -0.36 -1.40 -0.89; O -1.94 -0.51 -1.59; O 1.35 -1.16 -1.85; O 1.36 1.52 1.69; O -0.41 -2.61 0.61; O -1.73 1.00 2.08; O -1.07 2.43 -1.39; O 2.99 -0.76 0.41; Ga -0.25 2.15 2.26; Ga -1.79 1.12 -2.59; O 2.69 1.77 -1.11; Zn 1.15 0.10 -3.27", "formation_energy_eV": {"r²SCAN": 0.81, "HSE06": 0.68, "DD-PBE0": 0.27, "HISS": 0.38, "HSE06, relaxed": 0.64}}], "level_(+1/−1)_with_H⁻_alone_at_−1,_from_the_conduction_edge_eV": {"r²SCAN": 0.96, "HSE06": 0.78, "DD-PBE0": 0.37, "HISS": 0.44, "HSE06, relaxed": 0.75}, "methods_agree_on_its_sign": true, "lowest_hydroxyls_beside_two_trapped_electrons_at_charge_−1,_from_375_starts": [{"hydrogen_is": "a hydroxyl", "hydrogen": [{"nearest_O_Å": 0.971, "next_O_Å": 2.04, "between_those_O_Å": 2.92, "nearest_O's_metals": "In at 2.22 Å (5 O), Ga at 2.26 Å (5 O), In at 2.35 Å (5 O)", "Bader_charge_e": 0.59}], "trapped_electrons": {"of_the_highest_filled_level": "In with 3 O has 22% (and gains 0.65 e), In with 5 O has 15% (and gains 0.42 e)", "closest_of_those_metals": "In–In at 2.81 Å, against 3.10 in the perfect film"}, "H's_wavenumbers_cm⁻¹": [3637, 857, 706], "film's_change": {"furthest_move": "O by 2.16 Å", "move_over_0.5_Å": "2 O", "bonds_broken": "2 In–O"}, "atoms_within_3.5_Å_xyz": "H 0.00 0.00 0.00; O 0.88 0.39 -0.11; O -1.90 0.11 0.72; In 0.84 2.60 -0.28; Ga 2.21 0.35 1.71; O -1.15 -2.56 -0.60; In 1.66 0.39 -2.33; O -1.09 2.65 0.39; Ga -2.48 -1.57 0.19; O 0.81 0.50 2.92; In -1.34 0.68 2.75; Ga -2.64 1.70 0.02; O 2.75 -1.35 1.24; O 2.49 2.05 1.00; O 1.92 -1.82 -2.21; O 0.24 -2.85 1.96", "formation_energy_eV": {"r²SCAN": 0.47, "HSE06": 0.3, "DD-PBE0": -0.08, "HISS": 0.13, "HSE06, relaxed": 0.27}}, {"hydrogen_is": "a hydroxyl", "hydrogen": [{"nearest_O_Å": 0.97, "next_O_Å": 2.17, "between_those_O_Å": 3.07, "nearest_O's_metals": "In at 2.17 Å (5 O), In at 2.28 Å (6 O)", "Bader_charge_e": 0.57}], "trapped_electrons": {"of_the_highest_filled_level": "In with 4 O has 24% (and gains 0.76 e), In with 5 O has 12% (and gains 0.30 e)", "closest_of_those_metals": "In–In at 2.82 Å, against 3.19 in the perfect film"}, "H's_wavenumbers_cm⁻¹": [3644, 935, 566], "film's_change": {"furthest_move": "O by 1.84 Å", "move_over_0.5_Å": "4 O", "bonds_broken": "2 In–O", "bonds_made": "1 In–O and 1 Zn–O"}, "atoms_within_3.5_Å_xyz": "H 0.00 0.00 0.00; O -0.93 -0.21 -0.19; O 2.03 -0.47 0.58; In -1.97 1.69 -0.42; O 1.02 -2.00 -1.41; Ga 2.26 -0.62 -1.27; O 1.64 0.94 -1.97; In -1.07 -1.98 -1.62; Ga 1.55 0.11 2.30; In 1.09 -2.46 0.76; O 0.17 1.31 2.47; O -0.88 2.14 -2.08; O 0.87 -1.57 2.66; O -0.86 -3.16 0.47; In -2.42 -1.81 1.41; O -1.40 -0.60 -3.10", "formation_energy_eV": {"r²SCAN": 0.62, "HSE06": 0.39, "DD-PBE0": -0.01, "HISS": 0.15, "HSE06, relaxed": 0.35}, "notes": ["The film doesn't go back once this form is undone, but in r²SCAN stays 0.94 eV over where it began, which could hide a gain of its own."]}, {"hydrogen_is": "a hydroxyl", "hydrogen": [{"nearest_O_Å": 1.016, "next_O_Å": 1.58, "between_those_O_Å": 2.54, "nearest_O's_metals": "Ga at 1.87 Å (4 O), Ga at 1.90 Å (4 O)", "Bader_charge_e": 0.64}], "trapped_electrons": {"of_the_highest_filled_level": "In with 3 O has 23% (and gains 0.69 e), In with 4 O has 14% (and gains 0.39 e)", "closest_of_those_metals": "In–In at 2.82 Å, against 4.39 in the perfect film"}, "H's_wavenumbers_cm⁻¹": [2758, 1261, 954], "film's_change": {"furthest_move": "In by 1.51 Å", "move_over_0.5_Å": "1 In and 3 O", "bonds_broken": "4 In–O and 1 Zn–O", "bonds_made": "1 In–O"}, "atoms_within_3.5_Å_xyz": "H 0.00 0.00 0.00; O 0.11 1.00 -0.10; O -0.76 -1.32 0.40; Ga -1.25 1.56 1.09; O 2.29 -0.39 -0.66; Ga 1.84 1.42 -0.68; Zn -2.29 -1.05 -0.79; O -2.65 0.86 0.09; Zn -1.40 -1.08 2.23; O -0.60 -1.36 -2.61; O -1.01 0.78 2.72; In 0.34 -3.05 -0.15; In 1.69 -0.92 -2.76; O 1.93 1.43 -2.53", "formation_energy_eV": {"r²SCAN": 0.66, "HSE06": 0.45, "DD-PBE0": 0.08, "HISS": 0.27, "HSE06, relaxed": 0.41}, "notes": ["Here, in r²SCAN, the highest filled level lies over the conduction edge or within 0.3 eV of it, so in a larger cell the band may take its electrons.", "The film doesn't go back once this form is undone, but in r²SCAN stays 0.06 eV over where it began, which could hide a gain of its own."]}], "that_level_with_the_lower_of_H⁻_and_a_hydroxyl_beside_two_trapped_electrons_eV": {"r²SCAN": 0.79, "HSE06": 0.6, "DD-PBE0": 0.2, "HISS": 0.33, "HSE06, relaxed": 0.57}, "methods_agree_on_that_one's_sign": true, "notes": ["The defect was undone at 52 minima of charge +1, and the film gained under 0.05 eV at each."], "run_times": ["rough r²SCAN relaxations of a search, in our DFT code, 176 runs (168 to 169 atoms): 185 to 2,596 s each on 4 vCPUs (AMD EPYC, Intel Xeon).", "r²SCAN single points at the search's sites, with the search for lower states, in our DFT code, 4 runs (169 atoms): 85 to 107 s each on one H200.", "r²SCAN relaxation and single point, in our DFT code, 7 runs (169 atoms): 13 to 23 s each on one H200.", "single points in HSE06, DD-PBE0, HISS, with the search for lower states, in our DFT code, 17 runs (168 to 169 atoms): 40 to 63 s each on one H200.", "HSE06 relaxation and single point, in our DFT code, 8 runs (168 to 169 atoms): 22 to 28 s each on one H200.", "r²SCAN relaxation and single point, in our DFT code, 7 runs (168 to 169 atoms): 204 to 821 s each on 8 vCPUs (AMD EPYC, Intel Xeon).", "rough r²SCAN relaxations of a search, in our DFT code (168 atoms): 38 s on 8 vCPUs (AMD EPYC).", "single points in r²SCAN, HSE06, DD-PBE0, HISS, with the search for lower states, in our DFT code (168 atoms): 121 s on one H200.", "single points in HSE06, with the search for lower states, in our DFT code (168 atoms): 41 s on one H200.", "the whole cell's rough r²SCAN force constants, by finite differences, in our DFT code, 14 runs (169 atoms): 125 to 185 s each on one H200.", "r²SCAN saddle search and single point, in our DFT code, 9 runs (169 atoms): 14 to 32 s each on one H200.", "HSE06 saddle search and single point, in our DFT code, 9 runs (169 atoms): 27 to 44 s each on one H200.", "the molecule H₂ in each method, in our DFT code (2 atoms): 50 s on one H200.", "r²SCAN saddle search and single point, in our DFT code, 9 runs (169 atoms): 253 to 515 s each on 8 vCPUs (AMD EPYC, Intel Xeon).", "single points in HSE06, DD-PBE0, HISS, with the search for lower states, in our DFT code, 13 runs (169 atoms): 40 to 60 s each on one H100.", "HSE06 saddle search and single point, in our DFT code, 9 runs (169 atoms): 32 to 41 s each on one H100.", "the whole cell's rough r²SCAN force constants, by finite differences, in our DFT code, 9 runs (169 atoms): 132 to 185 s each on one H100.", "HSE06 relaxation and single point, in our DFT code, 4 runs (169 atoms): 24 to 36 s each on one H100.", "r²SCAN force constants by finite differences, in our DFT code, 7 runs (169 atoms): 13 to 19 s each on one H200.", "r²SCAN force constants by finite differences, in our DFT code, 3 runs (169 atoms): 580 to 1,284 s each on 8 vCPUs (Intel Xeon)."]}